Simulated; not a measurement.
{"formula": "GdSi2", "space_group": "I4_1/amd", "property": "magnetic ground state among collinear orders", "method": {"name": "r²SCAN", "program": "dft", "known_error": "On compounds whose moments are Gd's in our tests, it told rightly whether a magnet has a net moment or is an antiferromagnet in 74 of 88, and gave a net moment to 14 of the 68 antiferromagnets. Its competing phases and elements may have used one too. Put on one zero, their energies agreed within 0.13 meV per atom in nine of ten, but about one magnetic run in fifty ended in another state."}, "notes": ["The moments are spins alone, and a site's is that within a sphere whose radius is about 0.4 of its atom's shortest bond.", "r²SCAN can choose the wrong magnetic order in a metal."], "caution": "Some of these results are doubtful; see the notes after them.", "values": {"magnetic_order": "antiferromagnetic", "kind_of_order_is_decided_in_this_method": true, "net_moment_μB_per_formula_unit": 0.0, "site_moments_μB": {"Gd": [7.08, -7.08]}, "list_of_orders": [{"order": "the ground state's order (spins opposed in 1/4 of the Gd–Gd pairs at 3.99 Å and half at 4.14 Å)", "energy_meV_per_magnetic_atom": -28}, {"order": "spins opposed in all of the Gd–Gd pairs at 3.99 Å and none at 4.14 Å", "energy_meV_per_magnetic_atom": -22}, {"order": "spins opposed in 3/4 of the Gd–Gd pairs at 3.99 Å and half at 4.14 Å", "energy_meV_per_magnetic_atom": -19.0}, {"order": "spins opposed in half of the Gd–Gd pairs at 3.99 Å and all at 4.14 Å", "energy_meV_per_magnetic_atom": -14.8}, {"order": "parallel spins", "energy_meV_per_magnetic_atom": 0}]}, "structure": {"origin_choice": 2, "cell": {"a": 4.077, "c": 14.03}, "sites": [["Gd", "4a", 0, 0.75, 0.125], ["Si", "8e", 0, 0.25, 0.2912]], "relaxed_in": "r²SCAN", "starting_structure": "a calculated one from the Materials Project"}, "ground_state": {"method": "r²SCAN", "program": "dft", "energy_above_hull_meV_per_atom": 41}, "notes_on_the_results": {"notes": ["By their coarse meshes of k-points, the list's energies can be several meV off.", "Spins are opposed in 1/4 of the Gd–Gd pairs at 4.06 Å and in half at 4.08 Å. The spins form (101) layers 1.0 to 2.9 Å apart, two up and two down.", "This is the lowest state found from six collinear starts. The list's distances and energies, per Gd, are from rougher runs with fewer k-points, on the structure to which parallel spins first relaxed. With the two compared states relaxed and with the full k-points, this state lies 31 meV per Gd below parallel spins. The list leaves out further states, from −10.2 up.", "In its magnetic order, a distortion strains the crystal by up to 0.5%, which is averaged out in the structure that is given."]}}